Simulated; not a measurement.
{"material": "amorphous SiO₂/largely crystalline HfO₂ with an oxide layer of 50% Sm and 50% Sr", "family": "dipole layers between amorphous silica and largely crystalline hafnia", "design": {"dopant": "Sm", "codopant": "Sr", "share": 50}, "added_cations_1e14_per_cm2": {"Sm": 3.63, "Sr": 3.63}, "method": "Learned potentials made this structure. NEP89 quenched the two films, and PET-MAD relaxed them, and then, with every mass set to 25 u, melted the middle of the stack at 5000 K, held it at 3200 K for 4.5 ps, cooled it to 1400 K in 9 ps and then to 100 K, and relaxed it. r²SCAN in our DFT code at 500 eV (PAW, Γ point, dipole correction) then relaxed it for up to 12 steps, towards 0.12 eV/Å. Atoms tagged 0 stayed where the potentials put them, and those tagged 2 moved as one body. The undoped stacks' and crystalline oxides' values were calculated beforehand in our DFT code, with the same PAW files. A threshold shift is the vacuum step of a blank, which is the same stack with a layer of HfO₂, less this stack's. The learned potential is poor for open 4f shells, so it melted Y in place of Sm, and only the DFT relaxation tells the two apart. There Sm is trivalent, with its 4f electrons held in the core, so their levels are left out of the gap.", "check_against_measurements": "This method missed its check: for six elements, differences between mean shifts were 0.32 V off, where 0.25 was allowed and predicting no change gives 0.44. That supports a large change's direction, and not its size. The other quantities are unchecked. No measured shift was compared for Sm. Measured with Sr alone, in other stacks: the most negative of five caps of unknown dose (Kirsch et al., Applied Physics Letters, 2008), whose shifts were 0.25 to 0.6 V in size (Sivasubramani et al., VLSI Symposium 2007).", "limits": "There is no silicon channel, gate metal or fixed charge, and the layer was put at the interface by hand. The potentials have no explicit long-range electrostatics. PET-MAD's energies favour large dipoles more than r²SCAN's do, so it probably exaggerates differences between layers. The slab's free faces can set its gap. The melt's height is fixed by an assumed volume for each oxide, which the added thickness mostly repeats.", "note": "This is one small glass. Its step scatters from glass to glass by 0.6 to 1.2 V, depending on the layer, so only the mean of many is a prediction. A state's shares are as our DFT code divides it among the atoms, and another division would give other shares.", "caution": "Some of these results are doubtful; see the notes after them.", "zero_of_the_shifts": "The blank only adds HfO₂ to HfO₂, which should shift nothing, yet its vacuum step lies 0.26 ± 0.05 V from that of the stack with no layer, for an unknown cause. So the zero of these shifts is unsure by about that much, and those from the blank were mostly more negative than the measured ones.", "threshold_shift_of_all_cells_V": {"mean": -0.923, "standard_error": 0.067, "cells": 128, "mean_from_the_stack_with_no_layer": -0.659}, "r2SCAN": {"vacuum_step_hafnia_less_silica_eV": -1.565, "slab_gap_eV": 3.976, "highest_filled_state_shares": {"Si": 0.05, "O": 0.94, "Hf": 0.0, "Sm": 0.0, "Sr": 0.01}, "lowest_empty_state_shares": {"Si": 0.0, "O": 0.42, "Hf": 0.55, "Sm": 0.03, "Sr": 0.0}, "threshold_shift_V": -0.287, "largest_force_left_eV_per_angstrom": 0.099, "dopants": {"Sm": {"effective_coordination_number": 5.97, "oxygen_bond_angstrom": 2.361, "share_of_its_oxygens_on_Si": 0.29, "share_of_its_oxygens_on_Hf": 0.71}, "Sr": {"effective_coordination_number": 4.81, "oxygen_bond_angstrom": 2.528, "share_of_its_oxygens_on_Si": 0.68, "share_of_its_oxygens_on_Hf": 0.53}}, "Si_O_Si_bridges": 40, "oxygens_on_one_Si": 16, "O_O_bonds": 0}, "structure_from_the_learned_potentials": {"cell_angstrom": [10.5, 10.5, 29.0], "elements": "Si Si Si O O O O O Si O O O O O O O O O Si O Si O O O Si O O O O O Si O Si O O Si Si O Si Si Si O O O Si O O O Si O O Si O Si Si O O O O O O O O Si O O O Si Si O Si Si Hf O O Hf Hf O Hf O O O O O O Hf O Hf O Hf Hf O O Hf Hf O O O O Hf O O Hf O O O O Hf Hf Hf O Hf O O O O O Hf O O O O O Hf O Hf Hf O Hf O O O Hf O Hf O O O O O Hf O O O O Sm O O Sm O Sr Sm Sm O O O O O Sr Sr O Sr", "tags": "101000110010010110110100101010110101100011110110011011010001100101011000122122212221121222221212122211121121112211112121112121221111222221211121111111111111111111", "positions_angstrom": [[5.229, 3.938, 10.966], [5.356, 6.507, 5.86], [5.575, 1.53, 9.164], [4.18, 5.397, 5.7], [1.628, 4.806, 5.628], [1.114, 8.47, 7.794], [4.916, 9.767, 11.883], [6.674, 4.526, 10.677], [8.049, 5.33, 6.072], [6.78, 2.412, 8.525], [5.422, 8.889, 15.439], [6.089, 2.103, 6.008], [2.906, 4.525, 7.924], [4.813, 7.562, 17.543], [0.042, 10.028, 5.996], [0.754, 4.117, 11.668], [5.125, 3.853, 12.615], [6.75, 5.894, 5.267], [3.063, 5.541, 9.19], [5.49, 8.088, 9.772], [1.043, 8.726, 6.202], [4.202, 4.912, 10.189], [2.514, 9.02, 5.643], [9.442, 9.755, 8.328], [0.75, 1.041, 9.525], [4.476, 9.098, 7.547], [0.417, 6.872, 12.091], [7.927, 3.803, 6.581], [9.303, 1.864, 14.924], [8.487, 1.21, 6.778], [1.33, 5.633, 11.719], [10.138, 1.966, 10.301], [0.017, 8.71, 8.952], [2.529, 5.529, 12.842], [3.513, 2.834, 5.987], [4.292, 8.862, 16.555], [10.228, 2.888, 11.63], [0.571, 7.324, 5.542], [4.574, 1.642, 6.36], [4.758, 7.742, 8.38], [8.17, 4.925, 11.147], [8.771, 3.575, 11.894], [6.114, 0.126, 9.7], [7.362, 9.047, 11.468], [0.358, 5.767, 5.981], [2.21, 1.335, 9.984], [0.539, 9.785, 10.097], [5.62, 6.753, 7.443], [9.351, 6.058, 8.507], [1.826, 5.811, 10.174], [8.976, 5.066, 9.714], [4.083, 9.208, 5.966], [5.009, 2.391, 10.457], [2.904, 5.126, 14.343], [9.804, 0.37, 7.2], [9.708, 7.414, 9.431], [4.896, 7.964, 5.241], [0.142, 5.61, 7.602], [4.504, 1.344, 7.964], [0.332, 1.868, 12.754], [3.312, 3.517, 14.435], [0.369, 1.413, 7.904], [4.37, 0.25, 5.542], [4.86, 3.058, 14.038], [9.456, 5.36, 5.246], [0.927, 0.478, 14.931], [3.315, 7.041, 8.547], [10.213, 0.911, 13.927], [5.952, 9.352, 10.735], [8.207, 6.273, 7.393], [3.06, 4.377, 6.3], [7.349, 2.369, 6.989], [9.368, 6.924, 16.649], [9.839, 5.102, 23.702], [6.342, 7.909, 23.758], [8.579, 8.983, 19.862], [1.092, 9.06, 23.327], [9.841, 10.352, 23.704], [8.089, 3.81, 23.332], [5.969, 9.162, 19.359], [1.091, 7.59, 21.936], [1.089, 5.066, 21.744], [2.839, 5.103, 23.698], [8.149, 7.659, 18.381], [7.421, 5.065, 17.302], [2.841, 1.227, 22.228], [9.975, 5.413, 17.913], [8.092, 9.059, 23.331], [6.337, 2.66, 23.759], [6.34, 1.223, 22.233], [1.09, 3.81, 23.326], [8.088, 2.339, 21.945], [4.647, 2.209, 18.163], [2.841, 6.476, 22.228], [5.999, 3.581, 17.317], [4.599, 10.316, 21.746], [6.269, 1.221, 20.149], [2.841, 7.913, 23.754], [4.596, 5.067, 21.746], [4.591, 3.81, 23.329], [6.481, 3.795, 19.39], [3.266, 9.086, 19.387], [1.008, 1.878, 19.258], [8.091, 7.589, 21.942], [10.477, 8.93, 19.608], [9.105, 3.707, 19.568], [8.089, 5.063, 21.748], [7.978, 2.071, 19.38], [0.91, 5.523, 19.483], [4.59, 0.354, 19.317], [4.593, 7.591, 21.94], [9.838, 1.224, 22.231], [4.559, 10.278, 17.311], [10.448, 8.642, 16.821], [9.428, 10.115, 13.301], [3.026, 6.226, 20.124], [8.09, 10.314, 21.749], [8.01, 5.356, 19.305], [6.34, 5.1, 23.705], [9.802, 1.258, 20.117], [4.162, 5.994, 14.949], [4.29, 4.835, 17.758], [1.089, 10.316, 21.744], [6.954, 9.021, 17.099], [9.844, 7.912, 23.754], [4.683, 7.619, 19.632], [4.594, 9.06, 23.329], [1.088, 2.339, 21.937], [1.436, 8.855, 18.277], [5.879, 3.595, 15.198], [6.309, 6.465, 20.122], [1.518, 0.335, 17.988], [6.342, 6.474, 22.232], [4.591, 2.341, 21.939], [9.84, 6.475, 22.23], [6.341, 10.35, 23.707], [2.842, 10.353, 23.697], [1.827, 3.76, 19.259], [2.838, 2.662, 23.752], [9.26, 5.545, 15.24], [3.205, 6.215, 16.799], [2.966, 1.457, 20.093], [9.841, 2.662, 23.756], [0.124, 2.336, 17.51], [7.667, 2.364, 17.415], [9.759, 0.364, 16.659], [7.688, 7.641, 15.864], [1.694, 6.765, 18.082], [9.297, 3.711, 16.402], [8.13, 6.221, 12.102], [6.869, 5.915, 14.405], [9.304, 8.245, 11.95], [4.085, 3.805, 19.808], [4.752, 1.472, 13.96], [8.235, 10.383, 18.532], [1.858, 5.31, 15.581], [2.764, 8.427, 16.401], [7.762, 10.304, 15.977], [3.17, 0.822, 11.988], [2.817, 1.443, 16.082], [9.701, 6.388, 20.2], [6.669, 10.316, 13.766]]}, "structure_after_r2SCAN": {"cell_angstrom": [10.5, 10.5, 29.0], "elements": "Si Si Si O O O O O Si O O O O O O O O O Si O Si O O O Si O O O O O Si O Si O O Si Si O Si Si Si O O O Si O O O Si O O Si O Si Si O O O O O O O O Si O O O Si Si O Si Si Hf O O Hf Hf O Hf O O O O O O Hf O Hf O Hf Hf O O Hf Hf O O O O Hf O O Hf O O O O Hf Hf Hf O Hf O O O O O Hf O O O O O Hf O Hf Hf O Hf O O O Hf O Hf O O O O O Hf O O O O Sm O O Sm O Sr Sm Sm O O O O O Sr Sr O Sr", "tags": "101000110010010110110100101010110101100011110110011011010001100101011000122122212221121222221212122211121121112211112121112121221111222221211121111111111111111111", "positions_angstrom": [[5.143, 3.926, 10.894], [5.356, 6.507, 5.86], [5.567, 1.528, 9.163], [4.18, 5.397, 5.7], [1.628, 4.806, 5.628], [1.114, 8.47, 7.794], [4.672, 9.653, 11.764], [6.573, 4.51, 10.518], [8.049, 5.33, 6.072], [6.78, 2.412, 8.525], [5.116, 8.624, 15.166], [6.089, 2.103, 6.008], [2.906, 4.525, 7.924], [4.534, 7.304, 17.323], [0.042, 10.028, 5.996], [0.595, 4.014, 11.447], [5.094, 3.843, 12.548], [6.75, 5.894, 5.267], [3.009, 5.554, 9.169], [5.504, 8.04, 9.753], [1.043, 8.726, 6.202], [4.093, 4.935, 10.217], [2.514, 9.02, 5.643], [9.442, 9.755, 8.328], [0.688, 1.038, 9.52], [4.476, 9.098, 7.547], [0.307, 6.707, 12.063], [7.927, 3.803, 6.581], [9.102, 1.68, 14.746], [8.487, 1.21, 6.778], [1.201, 5.506, 11.576], [9.933, 1.842, 10.208], [0.017, 8.71, 8.952], [2.426, 5.333, 12.648], [3.513, 2.834, 5.987], [4.012, 8.582, 16.298], [10.056, 2.805, 11.498], [0.571, 7.324, 5.542], [4.574, 1.642, 6.36], [4.758, 7.742, 8.38], [8.047, 4.861, 11.06], [8.61, 3.494, 11.796], [6.072, 0.115, 9.712], [7.178, 9.036, 11.528], [0.358, 5.767, 5.981], [2.089, 1.417, 10.079], [0.563, 9.775, 10.087], [5.62, 6.753, 7.443], [9.351, 6.058, 8.507], [1.702, 5.808, 10.06], [8.943, 5.057, 9.693], [4.083, 9.208, 5.966], [4.948, 2.395, 10.4], [2.714, 4.909, 14.152], [9.804, 0.37, 7.2], [9.689, 7.419, 9.418], [4.896, 7.964, 5.241], [0.142, 5.61, 7.602], [4.504, 1.344, 7.964], [0.168, 1.803, 12.627], [3.153, 3.314, 14.218], [0.369, 1.413, 7.904], [4.37, 0.25, 5.542], [4.72, 2.909, 13.856], [9.456, 5.36, 5.246], [0.856, 0.4, 14.722], [3.315, 7.041, 8.547], [10.098, 0.811, 13.78], [5.82, 9.331, 10.711], [8.207, 6.273, 7.393], [3.06, 4.377, 6.3], [7.349, 2.369, 6.989], [9.057, 6.731, 16.471], [9.538, 4.823, 23.516], [6.042, 7.63, 23.571], [8.302, 8.716, 19.68], [0.792, 8.781, 23.14], [9.54, 10.073, 23.517], [7.789, 3.53, 23.144], [5.659, 8.886, 19.201], [0.79, 7.311, 21.749], [0.788, 4.787, 21.558], [2.539, 4.823, 23.511], [7.834, 7.414, 18.221], [7.15, 4.851, 17.141], [2.54, 0.947, 22.041], [9.712, 5.238, 17.73], [7.792, 8.78, 23.144], [6.037, 2.38, 23.572], [6.039, 0.944, 22.046], [0.79, 3.531, 23.139], [7.788, 2.059, 21.758], [4.386, 1.917, 17.922], [2.541, 6.197, 22.041], [5.754, 3.345, 17.149], [4.298, 10.036, 21.559], [5.954, 0.971, 19.961], [2.541, 7.633, 23.567], [4.295, 4.787, 21.56], [4.29, 3.531, 23.142], [6.228, 3.529, 19.205], [2.985, 8.812, 19.192], [0.726, 1.617, 19.079], [7.791, 7.31, 21.755], [10.192, 8.673, 19.344], [8.839, 3.465, 19.346], [7.789, 4.784, 21.561], [7.686, 1.823, 19.203], [0.619, 5.279, 19.291], [4.309, 0.075, 19.113], [4.293, 7.311, 21.753], [9.538, 0.945, 22.044], [4.344, 9.962, 17.109], [10.203, 8.397, 16.583], [9.327, 9.985, 13.256], [2.726, 5.954, 19.941], [7.789, 10.035, 21.562], [7.729, 5.116, 19.127], [6.039, 4.821, 23.518], [9.512, 0.997, 19.925], [3.931, 5.795, 14.797], [4.025, 4.574, 17.547], [0.788, 10.036, 21.557], [6.614, 8.825, 16.955], [9.543, 7.632, 23.567], [4.388, 7.333, 19.428], [4.294, 8.781, 23.142], [0.788, 2.06, 21.75], [1.19, 8.602, 18.054], [5.695, 3.408, 15.065], [6.003, 6.184, 19.933], [1.292, 0.08, 17.814], [6.041, 6.194, 22.045], [4.291, 2.061, 21.752], [9.539, 6.196, 22.043], [6.04, 10.071, 23.52], [2.541, 10.073, 23.51], [1.499, 3.51, 19.048], [2.538, 2.383, 23.565], [8.968, 5.423, 15.033], [2.925, 5.95, 16.612], [2.69, 1.202, 19.901], [9.54, 2.382, 23.569], [-0.076, 2.092, 17.332], [7.407, 2.115, 17.245], [9.484, 0.118, 16.467], [7.396, 7.496, 15.697], [1.443, 6.514, 17.898], [9.045, 3.515, 16.204], [7.953, 6.125, 12.046], [6.544, 5.824, 14.205], [9.167, 8.13, 11.925], [3.787, 3.515, 19.641], [4.614, 1.333, 13.729], [7.906, 10.126, 18.382], [1.625, 5.029, 15.362], [2.478, 8.165, 16.186], [7.384, 10.14, 15.85], [2.819, 0.515, 12.064], [2.621, 1.342, 15.994], [9.407, 6.147, 20.024], [6.442, 10.192, 13.644]]}, "notes_on_the_results": {"known_limit": "Where our DFT code holds a lanthanide's 4f shell in the core, it uses pslibrary's PAW files with an added f projector. That projector was set by agreement with VASP, so a repeat in VASP isn't wholly independent. "}, "run_times": ["melt and quench of 2 cells with the learned potential PET-MAD, 64 runs (162 atoms): 2,085 to 5,682 s each on 4 vCPUs (AMD EPYC, Intel Xeon).", "r²SCAN relaxation in our DFT code, 128 runs (162 atoms): 158 to 825 s each on 16 vCPUs (AMD EPYC, Intel Xeon).", "HSE06 single point in our DFT code, 4 runs (162 atoms): 717 to 1,024 s each on 16 vCPUs (Intel Xeon)."]}